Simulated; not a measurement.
{"formula": "AgCuIn2Sn2S8", "space_group": "Imm2", "property": "spin–orbit splittings at the band edges", "method": {"name": "r²SCAN with spin–orbit coupling", "program": "dft", "known_error": "In our tests on 11 semiconductors with no atom heavier than tellurium, r²SCAN's split-off energies were typically 5% under the measured ones (in Carrier and Wei, arXiv:cond-mat/0403409), while its gaps are usually too narrow, and its spin splittings have had only one test against measurement (Sakano et al., arXiv:1205.3005)."}, "notes": ["The bands, and so the gap, were made self-consistent with spin–orbit coupling, with no atom moved.", "Coordinates of k are in the reciprocal axes of the conventional cell.", "The remaining notes are on the crystal's structure and ground state.", "r²SCAN puts Cu's and Ag's filled d levels too high, so such a compound's gap is typically 0.6 to 1.1 eV too narrow, and can close."], "structure": {"cell": {"a": 7.56, "b": 7.547, "c": 10.67}, "sites": [["Ag", "2a", 0, 0, 0], ["Cu", "2b", 0, 0.5, 0.2332], ["In", "4d", 0, 0.2488, 0.6172], ["Sn", "4c", 0.25, 0, 0.3679], ["S", "4c", 0.2437, 0, 0.6101], ["S", "4c", 0.267, 0, 0.1305], ["S", "4d", 0, 0.2427, 0.3669], ["S", "4d", 0, 0.2672, 0.8636]], "relaxed_in": "r²SCAN", "starting_structure": "a calculated one from the Materials Project"}, "values": {"r²SCAN_gap_without_the_coupling_eV": 0.76, "r²SCAN_gap_with_the_coupling_eV": 0.75, "valence_top_at": "near k = (0, 0.46, 0)", "conduction_bottom_at": "Γ", "valence_spin_splitting_meV": 9, "conduction_spin_splitting_meV": 0, "conduction_spin_splitting_coefficient_α_eV_Å": "under 0.05"}, "ground_state": {"method": "r²SCAN", "program": "dft", "energy_above_hull_meV_per_atom": 9, "magnetic_order": "none"}, "notes_on_the_results": {"notes": ["Without the coupling, neither edge is a threefold level that lies clear of the other bands, so no split-off energy is given.", "Spins at the valence edge: the band's two branches lie 9.4 meV apart. The edge is a valley away from the k-points at which time reversal makes them meet, so it has no linear coefficient.", "Spins at the conduction edge: the band's two branches lie within 1 meV of each other. Near Γ they have no splitting that is linear in k, or one with a coefficient under 0.05 eV Å. The fit gives about 0.020, which is too small to be resolved here."]}, "run_times": {"this_property": ["r²SCAN+SOC single point with band energies (14 atoms, 48 k-points, with a search for the band edges over many further k-points): 62 s on 16 vCPUs (AMD EPYC)."]}}